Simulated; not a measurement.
{"subject": "Diffusion of one Bi adatom on monolayer MoS₂", "series": ["Adatoms on monolayer MoS₂, in which the adatom changes", "Bi adatoms on free-standing monolayers, in which the monolayer changes"], "substrate": "The cell has Mo₁₆S₃₂ and one adatom, in 12.69 × 12.69 Å at 60°, and is 18.6 Å high. The sheet is free-standing, with no atom held, and its unstrained r²SCAN+rVV10 lattice constant is 3.172 Å. The clean slab was relaxed in each semilocal method, also from one random shake, which found nothing lower by over 0.02 eV.", "method": {"r²SCAN+rVV10": "Plane-wave PAW in the DFT code, with a cutoff of 450 eV (the middle of a smooth one), 2 × 2 k-points centred on Γ, Gaussian smearing of 0.01 eV extrapolated to zero, and a dipole correction. Spin is collinear, with a free moment. Each site and saddle is converged to 0.03 eV/Å on DFT's own forces, and each saddle's DFT curvature along its path is negative or nearly zero, unless a doubt says otherwise. Forces had an SCF tolerance of 1e-6 eV an atom, which is looser than the default. Each energy had the default, and the program's search for lower electronic states.", "rev-vdW-DF2": "Converged in the same way at its own lattice constant (-0.1%), with a cutoff of 420 eV. Its points began at r²SCAN+rVV10's, and it had no search of its own for other sites or paths.", "PBEsol": "Converged in the same way at its own lattice constant (-1.0%), with a cutoff of 420 eV. Its points began at r²SCAN+rVV10's, and it had no search of its own for other sites or paths.", "HSE06+D3(BJ)": "Single points on r²SCAN+rVV10's structures, at 420 eV, with the search for lower electronic states. D3 has its published weights, under which its coefficients can jump along a path, so the barriers are HSE06's without it. Only each route's highest saddle was repeated.", "search": "The learned potential PET-MAD-S v1.6.0, corrected to this case's 52 r²SCAN+rVV10 points, proposed the structures. From 6 unlike places it found 3 sites and traced 3 paths between sites. Exchange with the surface's atoms isn't covered. Every energy here is DFT's, but which sites a saddle joins, and the stability of each point in other directions, rest on that corrected potential.", "left_out": "The energies have no zero-point or thermal part, and no spin–orbit coupling. The cell is neutral, and the surface has no defects but those named."}, "known_errors": ["Against 87 measured barriers on flat faces, mostly of metals, r²SCAN+rVV10's median error is 26% (0.08 eV), more often too high than too low, which misses our mark of 20%. Between cases that share an adatom or a substrate and differ by over 0.1 eV, it has the right order in 169 of 186 pairs, with a mean error of 47% of the mean difference. The measurements have errors too, and those of different laboratories sometimes differ severalfold. Only 9 of them aren't on metals (Ge(001), Si(001), TiO2(110), graphene), and there the median error is 31% (0.09 eV), or 26% in PBEsol.", "Against 26 measured adsorption energies of metal atoms, nearly all on metals, r²SCAN+rVV10's median error is 26% (0.53 eV; always guessing the measured median gives 15%), and it binds too strongly in 21. That misses our mark of 10%.", "A harder search from other starts, begun on another potential, was made for 10 random cases of this sort. It changed 1 of 8 barriers by over 0.03 eV (+0.03 eV), and 1 more had a value in only one of the searches. Rearranged structures are only met by chance, and it met one over 0.1 eV below the usual search's lowest in none of those cases. In one its lowest site was 0.4 eV (15%) higher.", "In 5 random cases on sheets, a wider cell changed barriers by a mean of 0.01 eV (2% of their mean size) and at most 0.02 eV, and adsorption energies by a mean of 0.03 eV (1% of their mean size) and at most 0.08 eV. In 1 case the larger cell gave no barrier."], "meanings": "An adsorption energy is from the clean slab and the free atom, and is negative where the atom binds. A barrier for hopping is the highest saddle on the lowest route that was found from the adatom's lowest site to a copy of it, less that site's energy. A structure counts as rearranged, and not as a site, if an atom of the slab has left its place, or if the adatom lies over 2 Å below where it would touch the slab from above (by covalent radii).", "doubts": ["Some of these results are doubtful; see the notes after them."], "energies_eV": {"barrier for hopping, in the easiest direction": {"r²SCAN+rVV10": 0.024, "rev-vdW-DF2": 0.04, "PBEsol": 0.059, "HSE06": 0.005}, "adsorption energy": {"r²SCAN+rVV10": -0.324, "rev-vdW-DF2": -0.416, "PBEsol": -0.335, "HSE06+D3(BJ)": -0.56}}, "agreement_between_methods": ["The barrier for hopping spans 0.054 eV among these 4 methods, or 169% of their mean size.", "The adsorption energy spans 0.236 eV among these 4 methods, or 58% of their mean size.", "They agree on the sign of each energy that more than one of them gives."], "rates_per_second": {"about": "At 25, 100, 250 and 400 °C, for crossing one copy of that saddle from the site that its barrier counts from, by transition-state theory with no tunnelling or recrossing. Every method takes r²SCAN+rVV10's prefactors, which treat the adatom alone, on a held slab, as a quantum harmonic oscillator. The prefactors haven't been checked against measurements, and an error of 0.1 eV in a barrier changes a rate 49-fold at 25 °C and 5.6-fold at 400 °C.", "hopping, in the easiest direction": {"prefactor": "5.1e11, 5.1e11, 5.1e11, 5.1e11 (from vibrations of 0.4, 0.4 and 0.9 THz at the site, and 0.4 and 0.8 THz across the saddle)", "note": "The barrier is under 3 kT from 25 °C in r²SCAN+rVV10, rev-vdW-DF2, PBEsol and HSE06. The motion is then no longer by separate hops, and the rate is only a scale.", "r²SCAN+rVV10": "2.0e11, 2.4e11, 3.0e11, 3.4e11", "rev-vdW-DF2": "1.1e11, 1.5e11, 2.1e11, 2.6e11", "PBEsol": "5.1e10, 8.1e10, 1.4e11, 1.8e11", "HSE06": "4.2e11, 4.4e11, 4.6e11, 4.7e11", "fastest_over_slowest": "8.2, 5.4, 3.3, 2.5"}}, "routes_in_r²SCAN+rVV10": {"barrier for hopping, in the easiest direction": "Routes of this height span the whole plane. On the corrected potential one of them has 2 moves, of 1.8 and 1.8 Å, and advances by (-1.6, 2.8) Å."}, "sites_and_saddles_in_r²SCAN+rVV10": {"lowest site": {"place": "a hexagon's centre", "nearest_neighbours_A": "3 S at 3.43", "height_over_the_clean_slab's_outermost_atom_A": 2.9, "most_displaced_atom_of_the_slab": "Mo, by 0.01 Å", "adatom's_Bader_charge_e": 0.17, "adatom's_Hirshfeld_moment_muB": 2.53, "cell's_moment_muB": 3.0, "highest_filled_and_lowest_empty_level_at_the_sampled_k_points_from_the_vacuum_eV": {"r²SCAN+rVV10": [-5.22, -4.05], "HSE06+D3(BJ)": [-5.37, -3.88]}, "atoms_around_the_adatom_A": "Bi 0.00 0.00 0.00; S -1.58 -0.91 -2.90; S 1.59 -0.91 -2.90; S 0.00 1.84 -2.90; S 0.00 -3.66 -2.90; S -3.17 1.84 -2.90; S 3.18 1.84 -2.90"}, "saddle of the hop": {"energy_over_the_lowest_site_eV": 0.024, "place": "0.3 Å from the site above Mo", "nearest_neighbours_A": "1 S at 3.48, 1 S at 3.49, 1 S at 3.73", "height_over_the_clean_slab's_outermost_atom_A": 3.04, "most_displaced_atom_of_the_slab": "S, by 0.01 Å", "adatom's_Bader_charge_e": 0.13, "adatom's_Hirshfeld_moment_muB": 2.62, "cell's_moment_muB": 3.0, "highest_filled_and_lowest_empty_level_at_the_sampled_k_points_from_the_vacuum_eV": {"r²SCAN+rVV10": [-5.29, -4.08], "HSE06+D3(BJ)": [-5.46, -3.92]}, "adatom's_rough_share_of_the_motion_along_the_path": 0.98, "atoms_around_the_adatom_A": "Bi 0.00 0.00 0.00; S 1.29 1.08 -3.04; S -0.30 -1.67 -3.04; S -1.88 1.07 -3.04; S 2.87 -1.67 -3.04; Mo -0.30 0.16 -4.60"}}, "clean_surface": {"band_edges_on_a_Γ_centred_3x3_mesh_from_the_vacuum_eV": {"r²SCAN+rVV10": [-6.16, -4.39], "HSE06+D3(BJ)": [-6.38, -4.23]}, "the_same_at_the_k_points_of_the_adatom's_runs,_which_can_miss_the_edges": {"r²SCAN+rVV10": [-6.16, -4.21], "HSE06+D3(BJ)": [-6.42, -4.01]}}, "free_atom": {"moment_muB": {"r²SCAN+rVV10": 3.0, "rev-vdW-DF2": 3.0, "PBEsol": 3.0, "HSE06+D3(BJ)": 3.0}}, "notes_on_the_results": {"doubts": ["For the lowest site, the program warned in PBEsol of unstable start."]}, "run_times": ["r²SCAN+rVV10 scan of a sheet's lattice constant in the DFT code (3 atoms): 13 s on 8 vCPUs (AMD EPYC).", "r²SCAN+rVV10 relaxation of a clean slab (48 atoms): 111 s on 16 vCPUs (AMD EPYC).", "search for sites and paths on the learned potential PET-MAD-S v1.6.0 (49 atoms): 48 s on 8 vCPUs (Intel Xeon).", "r²SCAN+rVV10 single points that steer the search in the DFT code, 6 runs (49 atoms): 68 to 409 s each on 16 vCPUs (AMD EPYC 9755, Intel Xeon, Intel Xeon 6975P-C, Intel Xeon Platinum 8488C).", "search for sites and paths on the learned potential PET-MAD-S v1.6.0, corrected to the DFT points so far, 7 runs (49 atoms): 68 to 276 s each on 8 vCPUs (AMD EPYC, Intel Xeon).", "r²SCAN+rVV10 points that settle a minimum, and its search for lower states, in the DFT code, 2 runs (49 atoms): 373 to 605 s each on 16 vCPUs (AMD EPYC, Intel Xeon).", "r²SCAN+rVV10 points that settle a saddle, and its search for lower states, in the DFT code, 6 runs (49 atoms): 152 to 700 s each on 16 vCPUs (AMD EPYC, AMD EPYC 9755, Intel Xeon, Intel Xeon 6975P-C).", "r²SCAN+rVV10 single point of a clean slab, with the search for lower states, in the DFT code (48 atoms): 105 s on 16 vCPUs (AMD EPYC).", "r²SCAN+rVV10 states of a free atom in the DFT code (1 atoms): 44 s on 8 vCPUs (AMD EPYC).", "r²SCAN+rVV10 single point of a clean slab, for its band edges, in the DFT code (48 atoms): 6 s on one H200.", "r²SCAN+rVV10 single points for the adatom's vibrations in the DFT code, 2 runs (49 atoms): 237 to 455 s each on 16 vCPUs (Intel Xeon).", "rev-vdW-DF2 scan of a sheet's lattice constant in the DFT code (3 atoms): 16 s on 8 vCPUs (AMD EPYC).", "rev-vdW-DF2 relaxation of a clean slab, 2 runs (48 atoms): 12 to 43 s each on 16 vCPUs (AMD EPYC).", "rev-vdW-DF2 single point of a clean slab, with the search for lower states, in the DFT code (48 atoms): 37 s on 16 vCPUs (AMD EPYC).", "rev-vdW-DF2 states of a free atom in the DFT code (1 atoms): 22 s on 8 vCPUs (AMD EPYC).", "rev-vdW-DF2 points that settle a minimum, and its search for lower states, in the DFT code, 2 runs (49 atoms): 193 to 210 s each on 16 vCPUs (AMD EPYC).", "rev-vdW-DF2 points that settle a saddle, and its search for lower states, in the DFT code (49 atoms): 428 s on 16 vCPUs (AMD EPYC).", "PBEsol scan of a sheet's lattice constant in the DFT code (3 atoms): 12 s on 8 vCPUs (AMD EPYC).", "PBEsol relaxation of a clean slab, 2 runs (48 atoms): 7 to 41 s each on 16 vCPUs (AMD EPYC).", "PBEsol single point of a clean slab, with the search for lower states, in the DFT code (48 atoms): 29 s on 16 vCPUs (AMD EPYC).", "PBEsol states of a free atom in the DFT code (1 atoms): 13 s on 8 vCPUs (AMD EPYC).", "PBEsol points that settle a minimum, and its search for lower states, in the DFT code, 2 runs (49 atoms): 208 to 269 s each on 16 vCPUs (AMD EPYC).", "PBEsol points that settle a saddle, and its search for lower states, in the DFT code (49 atoms): 683 s on 16 vCPUs (Intel Xeon).", "HSE06+D3(BJ) single point of a clean slab, with the search for lower states, in the DFT code (48 atoms): 26 s on one H100.", "HSE06+D3(BJ) states of a free atom in the DFT code (1 atoms): 27 s on 8 vCPUs (AMD EPYC).", "HSE06+D3(BJ) single point of a clean slab, for its band edges, in the DFT code (48 atoms): 9 s on one H100.", "HSE06+D3(BJ) single points, with the search for lower states, in the DFT code (49 atoms): 1,260 s on 32 vCPUs (Intel Xeon)."]}